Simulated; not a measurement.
{"formula": "C16H20CuN4O6", "space_group": "P-1", "property": "refractive index and optical absorption", "method": {"name": "r²SCAN+rVV10 by independent particles, moved to HSE06's gap, without excitons, local fields, phonons or spin–orbit coupling", "program": "dft", "known_error": "We have no test on magnets, and in our tests on 54 other crystals with direct gaps over 1.2 eV, it missed the refractive index measured below the gap by 3% on average."}, "notes": ["In a magnet one shift for all transitions is crude, and those within an ion's own shell, which colour many such crystals, are missing. Local fields would lower the index and the absorption most for light polarised perpendicular to its chains.", "The onsets share the error of HSE06's gap. In our tests on nine magnetic oxides of copper, HSE06's gap was always wider than the measured one, by 1.4 eV on average.", "Coordinates of k are in the reciprocal axes of the conventional cell.", "The remaining notes are on the crystal's structure and ground state.", "r²SCAN binds monovalent Cu in oxides too weakly against divalent Cu and the metal, by about 0.1 eV for each Cu atom in our test against measurement. So it makes Cu₂O unstable against CuO and Cu, though the real one is stable.", "Without a U, the gap in r²SCAN+rVV10 of a compound with moments on an open d shell can be several times too narrow.", "r²SCAN+rVV10 can choose the wrong magnetic order, or give one to a crystal that really has none."], "caution": "Some of these results are doubtful; see the notes after them.", "structure": {"cell": {"a": 4.156, "b": 9.444, "c": 11.215, "alpha": 75.07, "beta": 85.74, "gamma": 79.32}, "sites": [["N", "2i", 0.2695, 0.9249, 0.87], ["N", "2i", 0.4025, 0.087, 0.2915], ["H", "2i", 0.0898, 0.4841, 0.1289], ["H", "2i", 0.1431, 0.2522, 0.4478], ["H", "2i", 0.1964, 0.8251, 0.3697], ["H", "2i", 0.1379, 0.71, 0.899], ["H", "2i", 0.2014, 0.4896, 0.753], ["H", "2i", 0.2431, 0.5739, 0.3382], ["H", "2i", 0.2596, 0.5168, 0.4816], ["H", "2i", 0.3234, 0.4338, 0.9102], ["H", "2i", 0.4547, 0.3062, 0.304], ["H", "2i", 0.4814, 0.8947, 0.2163], ["Cu", "1a", 0, 0, 0], ["C", "2i", 0.0356, 0.2914, 0.8598], ["C", "2i", 0.0821, 0.1415, 0.4697], ["C", "2i", 0.114, 0.902, 0.4267], ["C", "2i", 0.1278, 0.4418, 0.8481], ["C", "2i", 0.1968, 0.0435, 0.3961], ["C", "2i", 0.2816, 0.7887, 0.8454], ["C", "2i", 0.4635, 0.9972, 0.787], ["C", "2i", 0.4829, 0.7796, 0.7453], ["O", "2i", 0.1598, 0.1876, 0.9499], ["O", "2i", 0.1571, 0.7237, 0.2146], ["O", "2i", 0.294, 0.4836, 0.4064]], "relaxed_in": "r²SCAN+rVV10", "starting_structure": "a measured one from the Crystallography Open Database"}, "values": {"refractive_index_at_long_wavelengths": 1.72, "electronic_permittivity": 2.96, "refractive_index_at_589_nm": 1.76, "refractive_index_at_589_nm_by_polarisation": {"at 35° from a": 1.57, "at 15° from b": 1.78, "at 45° from c": 1.91}, "birefringence_at_long_wavelengths": 0.301, "birefringence_at_589_nm": 0.342, "abbe_number": 27, "onset_of_direct_absorption_at_1_per_μm_eV": 4.51, "onset_above_band_gap_eV": 1.0, "onset_of_direct_absorption_at_10_per_μm_eV": 4.66, "direct_absorption_at_589_nm_per_μm": 0, "efficiency_of_an_ideal_solar_cell_0.5_μm_thick_by_direct_absorption_percent": 0.0}, "ground_state": {"method": "r²SCAN+rVV10", "program": "dft", "energy_above_hull_meV_per_atom": 182, "magnetic_order": "ferromagnetic", "kind_of_order_is_decided_in_this_method": false}, "notes_on_the_results": {"notes": ["Every transition is moved up by 1.49 eV, which makes the least direct gap 3.53 eV, as in HSE06. The band gap in HSE06 is 3.51 eV, and without phonons nothing is absorbed between the two.", "The transition across r²SCAN+rVV10's least direct gap, at the zone-boundary point k = (0.5, 0.5, 0), is forbidden or nearly so: its Kane energy 2|p|²/m is under 0.01 eV. The first transition at that point whose mean Kane energy is 1 eV or more lies 1.13 eV higher.", "Direct absorption that is under 1 per μm, but can still matter in a thick piece, begins at the least direct gap of 3.53 eV.", "Some polarisation reaches 1 per μm at 4.22 eV, but from 4.24 to 4.44 eV none does, and only at 5.18 eV do they all. The first polarisation lies nearly perpendicular to the ac plane and the last at 31° from a, 75° apart. In between, the strongest absorption falls back to 0.39 per μm, at 4.32 eV.", "Up to 11 eV, the mean ε₂, smoothed, has 6 peaks, of which the lowest in energy and the most prominent are 2.8 at 5.2 eV, 2.3 at 6.8 eV, 2.2 at 8.3 eV and 1.8 at 10.6 eV.", "A weaker band lies below the main absorption, and the onset at 1 per μm may be either's.", "The remaining notes are on the crystal's structure and ground state.", "Its volume ends 7% smaller and its cell's a ends 12% shorter than in the measured structure from which it began. The calculation leaves out thermal and zero-point expansion.", "The magnetic order is undecided, since the lowest states are too close to rank with confidence."]}, "run_times": {"this_property": ["HSE06 single point with band energies (47 atoms, 20 k-points, bands at 6 k-points, spin-polarised): 77 s on 16 vCPUs (AMD EPYC).", "r²SCAN+rVV10 single point with independent-particle optics, 2 runs (47 atoms, 120 k-points, spin-polarised): 96 s (1 k-point for the optics, 60 empty bands) and 24 min (107 empty bands) on 16 vCPUs (AMD EPYC).", "Together these used 7.2 vCPU-hours."]}}